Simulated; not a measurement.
{"material": "amorphous SiO₂/largely crystalline HfO₂ with an oxide layer of 75% Sn and 25% Mo", "family": "dipole layers between amorphous silica and largely crystalline hafnia", "design": {"dopant": "Sn", "codopant": "Mo", "share": 25}, "added_cations_1e14_per_cm2": {"Mo": 1.81, "Sn": 5.44}, "method": "Learned potentials made this structure. NEP89 quenched the two films, and PET-MAD relaxed them, and then, with every mass set to 25 u, melted the middle of the stack at 5000 K, held it at 3200 K for 4.5 ps, cooled it to 1400 K in 9 ps and then to 100 K, and relaxed it. r²SCAN at 500 eV (PAW, Γ point, dipole correction) then relaxed it for up to 12 steps, towards 0.12 eV/Å. Atoms tagged 0 stayed where the potentials put them, and those tagged 2 moved as one body. The undoped stacks' and crystalline oxides' values were calculated beforehand in the DFT code, with the same PAW files. A threshold shift is the vacuum step of a blank, which is the same stack with a layer of HfO₂, less this stack's.", "check_against_measurements": "This method missed its check: for six elements, differences between mean shifts were 0.32 V off, where 0.25 was allowed and predicting no change gives 0.44. That supports a large change's direction, and not its size. The other quantities are unchecked. No measured shift was compared for Mo. No measured shift was compared for Sn.", "limits": "There is no silicon channel, gate metal or fixed charge, and the layer was put at the interface by hand. The potentials have no explicit long-range electrostatics. PET-MAD's energies favour large dipoles more than r²SCAN's do, so it probably exaggerates differences between layers. The slab's free faces can set its gap. The melt's height is fixed by an assumed volume for each oxide, which the added thickness mostly repeats.", "note": "This is one small glass. Its step scatters from glass to glass by 0.6 to 1.2 V, depending on the layer, so only the mean of many is a prediction. A state's shares are as the DFT code divides it among the atoms, and another division would give other shares.", "zero_of_the_shifts": "The blank only adds HfO₂ to HfO₂, which should shift nothing, yet its vacuum step lies 0.26 ± 0.05 V from that of the stack with no layer, for an unknown cause. So the zero of these shifts is unsure by about that much, and those from the blank were mostly more negative than the measured ones. This layer's mean shift is negative from the blank and positive from the stack with no layer, so the calculation doesn't show which way it moves a threshold.", "threshold_shift_of_all_cells_V": {"mean": -0.128, "standard_error": 0.074, "cells": 120, "mean_from_the_stack_with_no_layer": 0.146}, "r2SCAN": {"vacuum_step_hafnia_less_silica_eV": -2.323, "slab_gap_eV": 2.422, "highest_filled_state_shares": {"Si": 0.0, "O": 0.97, "Hf": 0.01, "Sn": 0.01, "Mo": 0.0}, "lowest_empty_state_shares": {"Si": 0.0, "O": 0.39, "Hf": 0.03, "Sn": 0.12, "Mo": 0.46}, "threshold_shift_V": 0.491, "largest_force_left_eV_per_angstrom": 0.047, "dopants": {"Mo": {"effective_coordination_number": 4.09, "oxygen_bond_angstrom": 1.819, "share_of_its_oxygens_on_Si": 0.09, "share_of_its_oxygens_on_Hf": 0.64}, "Sn": {"effective_coordination_number": 4.94, "oxygen_bond_angstrom": 2.029, "share_of_its_oxygens_on_Si": 0.25, "share_of_its_oxygens_on_Hf": 0.58}}, "Si_O_Si_bridges": 44, "oxygens_on_one_Si": 8, "O_O_bonds": 0}, "structure_from_the_learned_potentials": {"cell_angstrom": [10.5, 10.5, 30.0], "elements": "Si O O O O Si O Si O O O O O O O O Si O O O O Si Si O Si Si Si Si O O O O O O O O O Si O O O Si Si O O O Si O Si Si Si Si O O Si O O O O O O O Si Si O O Si Si O Si O O Hf O O O Hf O O Hf O Hf Hf Hf O O O Hf Hf Hf O O O O O O O O O O O Hf O Hf Hf O O O Hf Hf O Hf O Hf O O O O O Hf Hf O O O O O Hf O O O O Hf Hf O Hf O O O O O O O Hf Hf Sn O O O O O O Sn Sn O O O Sn O O O Mo Sn O O Mo O O O Sn O", "tags": "11111001100110100000000001110111011111111100100110011011011010110000000121211111112121121212121212212222112111111121222221222111221221112222122211111111111111111111111111", "positions_angstrom": [[3.059, 4.823, 13.568], [5.775, 3.418, 10.792], [8.503, 10.082, 12.856], [6.904, 6.7, 14.362], [4.08, 10.253, 10.576], [8.188, 0.898, 6.932], [1.486, 5.811, 5.283], [2.869, 0.512, 11.276], [9.332, 6.189, 13.735], [5.612, 6.841, 7.28], [10.018, 4.666, 8.543], [8.371, 3.459, 10.248], [6.404, 7.75, 19.234], [2.063, 1.444, 7.903], [8.921, 9.229, 10.329], [3.98, 1.221, 5.955], [5.26, 0.381, 6.525], [0.76, 6.857, 7.599], [5.217, 0.581, 8.126], [10.128, 4.132, 6.036], [8.543, 2.496, 7.259], [6.962, 6.324, 8.078], [1.515, 7.2, 6.192], [6.756, 0.891, 6.12], [4.861, 9.972, 9.234], [1.72, 4.62, 10.959], [9.777, 2.62, 10.42], [9.285, 0.993, 13.043], [9.312, 0.175, 5.958], [3.195, 4.166, 10.436], [7.374, 5.13, 12.097], [5.891, 4.196, 18.779], [3.102, 7.544, 6.406], [10.444, 8.425, 12.32], [5.363, 0.263, 15.565], [1.62, 0.311, 10.246], [6.285, 9.429, 9.817], [1.671, 0.103, 14.096], [1.844, 5.066, 12.505], [10.262, 1.727, 9.139], [6.714, 5.484, 9.479], [4.267, 3.38, 11.37], [1.259, 4.335, 5.997], [4.125, 8.691, 8.541], [1.376, 5.816, 9.921], [7.865, 5.227, 7.213], [2.407, 1.551, 6.273], [7.857, 7.66, 12.082], [7.857, 6.365, 13.067], [0.943, 5.465, 8.42], [9.067, 4.085, 7.292], [7.753, 9.167, 9.222], [3.518, 1.962, 11.553], [0.387, 9.993, 7.822], [8.933, 8.846, 11.889], [8.381, 2.066, 13.808], [1.448, 0.438, 5.577], [9.558, 1.529, 11.563], [4.3, 4.092, 12.826], [7.754, 7.709, 8.511], [0.546, 3.525, 10.876], [8.077, 10.421, 8.277], [7.088, 4.402, 10.66], [2.804, 2.564, 15.769], [0.643, 8.482, 5.64], [5.111, 9.277, 6.201], [0.287, 9.986, 6.199], [4.492, 8.036, 7.084], [2.027, 2.975, 5.539], [0.948, 0.635, 8.824], [1.867, 4.512, 7.5], [2.458, 10.405, 12.694], [8.374, 9.611, 23.178], [7.03, 2.622, 17.23], [4.493, 9.604, 24.664], [6.594, 3.98, 15.214], [7.261, 9.556, 19.386], [3.413, 2.589, 21.117], [8.491, 4.211, 19.124], [2.159, 6.163, 19.485], [0.642, 9.858, 20.535], [4.853, 7.774, 20.628], [0.539, 0.849, 24.275], [8.408, 2.663, 15.665], [7.259, 0.862, 22.895], [8.663, 6.242, 20.735], [5.735, 0.222, 18.562], [5.791, 0.857, 24.289], [7.225, 5.872, 19.145], [3.131, 6.095, 23.184], [2.958, 0.982, 19.238], [1.684, 9.597, 24.703], [5.918, 5.856, 20.713], [4.494, 6.098, 24.666], [3.459, 6.076, 21.089], [1.686, 6.094, 24.703], [5.867, 9.635, 20.881], [6.939, 6.11, 24.717], [1.689, 2.596, 24.702], [0.667, 6.067, 20.91], [4.544, 4.354, 22.701], [0.542, 7.848, 24.28], [4.54, 0.852, 22.703], [0.541, 4.347, 24.278], [9.536, 9.782, 17.112], [0.808, 10.154, 17.742], [4.496, 2.606, 24.658], [3.531, 7.763, 19.118], [7.366, 2.547, 19.21], [10.044, 7.97, 20.516], [9.04, 8.661, 18.841], [4.525, 0.762, 20.572], [0.516, 2.512, 20.226], [9.954, 4.447, 20.521], [9.786, 0.861, 22.691], [3.246, 4.326, 19.19], [9.791, 7.856, 22.696], [4.544, 7.847, 22.706], [9.744, 9.611, 24.649], [5.79, 4.357, 24.291], [8.377, 6.11, 23.184], [2.514, 1.157, 15.024], [7.262, 7.859, 22.898], [6.939, 2.608, 24.711], [6.936, 9.608, 24.708], [9.063, 0.959, 16.323], [4.691, 4.196, 20.593], [3.351, 9.547, 20.985], [2.013, 0.847, 22.887], [9.745, 6.105, 24.657], [8.632, 2.567, 21.046], [8.375, 2.611, 23.18], [3.13, 9.598, 23.186], [1.121, 6.426, 15.246], [2.184, 9.5, 19.055], [7.141, 9.018, 17.042], [9.788, 4.359, 22.695], [2.017, 7.846, 22.894], [7.261, 4.364, 22.9], [2.013, 4.346, 22.889], [9.829, 3.913, 16.005], [9.747, 2.607, 24.651], [5.792, 7.854, 24.293], [3.129, 2.599, 23.18], [0.122, 7.717, 14.137], [1.52, 9.112, 14.765], [9.147, 6.448, 17.382], [8.585, 9.612, 21.091], [2.112, 6.145, 17.401], [2.557, 3.828, 14.767], [4.367, 5.247, 16.415], [2.055, 2.747, 18.983], [0.252, 5.388, 16.852], [1.814, 2.766, 17.033], [0.663, 4.645, 18.793], [6.722, 5.797, 17.15], [3.153, 6.867, 15.858], [4.76, 8.026, 16.138], [8.518, 0.815, 19.035], [0.206, 0.748, 13.815], [5.64, 4.075, 16.665], [9.843, 0.856, 20.638], [0.998, 7.807, 19.151], [3.547, 6.279, 14.048], [5.177, 9.726, 16.861], [9.329, 8.462, 15.542], [3.495, 9.859, 17.394], [4.363, 2.692, 16.37], [7.719, 7.212, 16.085], [5.871, 2.371, 20.528]]}, "structure_after_r2SCAN": {"cell_angstrom": [10.5, 10.5, 30.0], "elements": "Si O O O O Si O Si O O O O O O O O Si O O O O Si Si O Si Si Si Si O O O O O O O O O Si O O O Si Si O O O Si O Si Si Si Si O O Si O O O O O O O Si Si O O Si Si O Si O O Hf O O O Hf O O Hf O Hf Hf Hf O O O Hf Hf Hf O O O O O O O O O O O Hf O Hf Hf O O O Hf Hf O Hf O Hf O O O O O Hf Hf O O O O O Hf O O O O Hf Hf O Hf O O O O O O O Hf Hf Sn O O O O O O Sn Sn O O O Sn O O O Mo Sn O O Mo O O O Sn O", "tags": "11111001100110100000000001110111011111111100100110011011011010110000000121211111112121121212121212212222112111111121222221222111221221112222122211111111111111111111111111", "positions_angstrom": [[2.992, 4.691, 13.594], [5.768, 3.388, 10.813], [8.394, 10.076, 12.837], [6.789, 6.521, 14.457], [4.07, 10.245, 10.578], [8.188, 0.898, 6.932], [1.486, 5.811, 5.283], [2.844, 0.475, 11.281], [9.228, 6.114, 13.82], [5.612, 6.841, 7.28], [10.018, 4.666, 8.543], [8.373, 3.457, 10.268], [6.028, 7.413, 19.357], [2.063, 1.444, 7.903], [8.866, 9.152, 10.377], [3.98, 1.221, 5.955], [5.26, 0.381, 6.525], [0.76, 6.857, 7.599], [5.217, 0.581, 8.126], [10.128, 4.132, 6.036], [8.543, 2.496, 7.259], [6.962, 6.324, 8.078], [1.515, 7.2, 6.192], [6.756, 0.891, 6.12], [4.861, 9.972, 9.234], [1.729, 4.59, 10.947], [9.774, 2.606, 10.424], [9.21, 0.958, 13.037], [9.312, 0.175, 5.958], [3.22, 4.161, 10.458], [7.329, 5.092, 12.116], [5.579, 3.883, 18.87], [3.102, 7.544, 6.406], [10.309, 8.354, 12.427], [5.061, -0.034, 15.689], [1.606, 0.288, 10.244], [6.281, 9.433, 9.823], [1.556, -0.009, 14.071], [1.811, 4.977, 12.515], [10.241, 1.698, 9.15], [6.718, 5.475, 9.487], [4.26, 3.335, 11.389], [1.259, 4.335, 5.997], [4.125, 8.691, 8.541], [1.391, 5.799, 9.926], [7.865, 5.227, 7.213], [2.407, 1.551, 6.273], [7.735, 7.635, 12.224], [7.759, 6.292, 13.138], [0.943, 5.465, 8.42], [9.067, 4.085, 7.292], [7.744, 9.165, 9.219], [3.476, 1.933, 11.563], [0.387, 9.993, 7.822], [8.824, 8.794, 11.941], [8.271, 1.988, 13.827], [1.448, 0.438, 5.577], [9.56, 1.547, 11.601], [4.261, 3.997, 12.874], [7.754, 7.709, 8.511], [0.568, 3.488, 10.837], [8.077, 10.421, 8.277], [7.073, 4.383, 10.662], [2.648, 2.405, 15.779], [0.643, 8.482, 5.64], [5.111, 9.277, 6.201], [0.287, 9.986, 6.199], [4.492, 8.036, 7.084], [2.027, 2.975, 5.539], [0.948, 0.635, 8.824], [1.867, 4.512, 7.5], [2.383, 10.352, 12.686], [8.012, 9.247, 23.291], [6.822, 2.378, 17.292], [4.132, 9.24, 24.777], [6.405, 3.786, 15.305], [6.914, 9.194, 19.518], [3.094, 2.228, 21.261], [8.148, 3.878, 19.254], [1.823, 5.812, 19.582], [0.291, 9.498, 20.686], [4.484, 7.439, 20.742], [0.178, 0.486, 24.388], [8.198, 2.478, 15.692], [6.897, 0.498, 23.008], [8.307, 5.887, 20.873], [5.44, -0.051, 18.681], [5.429, 0.493, 24.401], [6.874, 5.549, 19.317], [2.77, 5.731, 23.297], [2.608, 0.69, 19.339], [1.323, 9.233, 24.815], [5.545, 5.512, 20.848], [4.132, 5.735, 24.778], [3.09, 5.73, 21.194], [1.324, 5.73, 24.816], [5.5, 9.3, 20.99], [6.577, 5.747, 24.829], [1.327, 2.232, 24.814], [0.313, 5.696, 20.989], [4.182, 3.991, 22.813], [0.18, 7.484, 24.392], [4.178, 0.488, 22.816], [0.179, 3.983, 24.391], [9.156, 9.626, 17.276], [0.42, 9.932, 17.974], [4.135, 2.243, 24.77], [3.188, 7.433, 19.225], [7.037, 2.198, 19.269], [9.699, 7.612, 20.613], [8.676, 8.257, 18.983], [4.169, 0.45, 20.69], [0.169, 2.143, 20.264], [9.628, 4.082, 20.606], [9.425, 0.498, 22.804], [2.899, 3.941, 19.32], [9.429, 7.492, 22.808], [4.182, 7.483, 22.819], [9.382, 9.247, 24.762], [5.429, 3.993, 24.403], [8.015, 5.747, 23.297], [2.404, 1.004, 15.038], [6.9, 7.495, 23.011], [6.578, 2.244, 24.823], [6.575, 9.244, 24.82], [8.843, 0.779, 16.373], [4.34, 3.83, 20.703], [2.987, 9.218, 21.081], [1.651, 0.483, 23.0], [9.383, 5.741, 24.77], [8.289, 2.173, 21.128], [8.013, 2.248, 23.292], [2.768, 9.234, 23.298], [0.954, 6.342, 15.354], [1.836, 9.178, 19.186], [6.874, 8.766, 17.189], [9.427, 3.995, 22.807], [1.656, 7.482, 23.007], [6.9, 4.0, 23.012], [1.652, 3.983, 23.002], [9.656, 3.68, 15.996], [9.385, 2.243, 24.764], [5.431, 7.49, 24.406], [2.768, 2.235, 23.293], [-0.048, 7.666, 14.255], [1.389, 9.019, 14.76], [9.005, 6.174, 17.371], [8.233, 9.279, 21.204], [1.901, 5.786, 17.503], [2.45, 3.683, 14.782], [4.182, 5.023, 16.506], [1.663, 2.422, 18.952], [0.08, 5.129, 16.856], [1.596, 2.587, 17.006], [0.348, 4.279, 18.858], [6.543, 5.551, 17.292], [2.947, 6.588, 15.971], [4.522, 7.738, 16.346], [8.207, 0.436, 19.082], [0.103, 0.671, 13.834], [5.449, 3.85, 16.76], [9.508, 0.5, 20.742], [0.673, 7.472, 19.261], [3.438, 6.126, 14.16], [4.862, 9.464, 17.008], [9.115, 8.33, 15.68], [3.17, 9.586, 17.514], [4.172, 2.484, 16.445], [7.554, 6.98, 16.208], [5.529, 2.036, 20.586]]}, "run_times": ["melt and quench of 2 cells with the learned potential PET-MAD, 64 runs (170 atoms): 3,435 to 5,877 s each on 4 vCPUs (AMD EPYC, Intel Xeon).", "r²SCAN relaxation, 128 runs (170 atoms): 149 to 1,060 s each on 16 vCPUs (AMD EPYC, Intel Xeon).", "HSE06 single point, 3 runs (170 atoms): 478 to 799 s each on 16 vCPUs (AMD EPYC, Intel Xeon)."]}